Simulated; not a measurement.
{"formula": "CuZn", "space_group": "Pm-3m", "property": "relaxed structure and formation energy", "method": {"name": "r²SCAN", "program": "dft", "known_error": "On alloys and other crystals with few anions or none in our tests, it missed measured formation enthalpies by 0.05 eV per atom and volumes by 1.5% on average."}, "notes": ["A learned potential took the relaxation's first steps, and DFT finished it. No distortion of lower symmetry was looked for, except any that an order of spins or orbitals brings, so the crystal may be unstable against one.", "The hull is built from a list of measured and predicted phases of these elements, in the same method. Most of those were relaxed by a learned potential and then loosely by DFT, which in a few left the potential's cell as it was.", "In our tests the cohesive energies of 22 transition metals missed by 0.4 eV per atom on average, and a compound carries its elements' errors in proportion.", "The states at the Fermi level are averaged over about 0.1 eV.", "The formation energy is relative to fcc Cu and hcp Zn."], "values": {"formation_energy_eV_per_atom": -0.108, "energy_above_hull_meV_per_atom": 2, "cohesive_energy_eV_per_atom": 2.79, "band_gap_eV": 0.0, "states_at_fermi_level_per_eV_per_atom": 0.23, "unenhanced_sommerfeld_coefficient_mJ_per_K2_per_mol_of_atoms": 0.55, "density_g_per_cm3": 8.61, "volume_Å3_per_atom": 12.43, "magnetic_order": "none", "dimensions_of_bonding": 3, "is_polar": false, "nearest_neighbours_Å": {"Cu–Zn": 2.53}, "neighbours": {"Cu": "8 Zn at 2.53 Å and 6 Cu at 2.92 Å", "Zn": "8 Cu at 2.53 Å and 6 Zn at 2.92 Å"}, "lowest_mixture_of_other_formulas": [{"formula": "Cu5Zn8", "space_group": "I-43m", "share_of_atoms": 0.684, "formation_energy_eV_per_atom": -0.126, "structure_is_from": "the Materials Project"}, {"formula": "Cu3Zn", "space_group": "Pm-3m", "share_of_atoms": 0.316, "formation_energy_eV_per_atom": -0.076, "structure_is_by_analogy": true}], "energy_above_that_mixture_meV_per_atom": 2}, "measured": ["Measured at an unlisted temperature: a = 2.945 Å (Wyckoff, Crystal Structures, volume 1, 1963; COD 9008814). The relaxed volume is 2.6% smaller.", "The measured enthalpy of formation is −0.124 eV per atom, taken here to be of the form with space group Pm-3m (quoted by Nepal et al., arXiv:2007.11150, 2020).", "The measured bulk modulus is 116.2 GPa (quoted by Alsalmi et al., Physical Review Materials, 2018).", "The measured Debye temperature is 291 K, from heat capacity below 4.2 K (Veal and Rayne, Physical Review, 1962).", "The measured temperature of disordering is 741 K (quoted by Prasanna, arXiv:0705.4382, 2007).", "The measured elastic constants are C₁₁ = 129.1 GPa, C₁₂ = 109.7 GPa and C₄₄ = 82.4 GPa (quoted by Alsalmi et al., Physical Review Materials, 2018).", "A measured enthalpy of formation is usually for about 298 K, and from the elements in their standard states. It includes zero-point motion and the heat that the compound and its elements take up from 0 K, which a calculated formation energy leaves out.", "Measured: band gap 0 eV (metallic, no gap).", "Measured: density 8.32 g/cm³ (zhanghengite, calculated from X-ray cell).", "Measured: formation enthalpy -23.45 kJ/mol (β′, 298 K).", "Measured: formation enthalpy -23 kJ/mol.", "Measured: volume 12.77 Å³/atom (diffraction)."], "structure": {"cell": {"a": 2.919}, "sites": [["Cu", "1a", 0, 0, 0], ["Zn", "1b", 0.5, 0.5, 0.5]], "relaxed_in": "r²SCAN", "before_relaxation": {"source": "a measured one from the Crystallography Open Database", "space_group": "Pm-3m", "cell": {"a": 2.945}, "sites": [["Cu", "1a", 0, 0, 0], ["Zn", "1b", 0.5, 0.5, 0.5]]}}, "notes_on_the_results": {"notes": ["Learned potentials relaxed some other structures of this formula and put them higher, and DFT didn't calculate them, so one may still be lower. The nearest are in space groups P-6m2 and Cmmm, and are estimated to lie about 30 and 45 meV per atom higher.", "The relaxed crystal is itself among the listed phases, one from the Materials Project, and the Materials Project or the COD lists a sample in its space group.", "No lower state came from starting with parallel spins."]}, "run_times": {"relaxation_and_ground_state": ["r²SCAN single point, 4 runs (2 atoms): from 1 s (2,000 k-points, light settings) to 8 s (2,000 k-points, spin-polarised, light settings) on 4 vCPUs, summing to 20 s.", "r²SCAN relaxation, 2 runs (2 atoms, 4 steps): 6 s (3,456 k-points) and 10 s (8,788 k-points) on 4 vCPUs (AMD EPYC).", "r²SCAN single point with band energies (2 atoms, 2,048 k-points, bands at 288 k-points): 6 s on 4 vCPUs (Intel Xeon).", "Together these used 2.8 vCPU-minutes."]}}